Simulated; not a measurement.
{"material": "amorphous Si₃₅Ge₂₉Se₃₆", "nominal_atomic_percent": {"Ge": 29.0, "Se": 36.0, "Si": 35.0}, "how_its_cells_were_made": "A learned potential (a NEP) cooled 6 melts of about 100 atoms (starting temperature 1200 K) at 0.7 K/ps, under 0.3 GPa, and another, PET-MAD, annealed them. VASP, in r²SCAN+rVV10 without spin, then relaxed each glass's atoms and volume at 0 K. The melts were cooled under a load, which was chosen to bring six trial glasses near their measured densities. So fast a quench leaves more disorder than a real glass has, and the composition may really crystallise or unmix.", "cells": 6, "density": {"method": "The volume that VASP's r²SCAN+rVV10 gave after the learned potential's quench.", "known_error": "It was about 4% under the measured density in 32 chalcogenide glasses and films.", "g_per_cm3": 3.98}, "thermal_conductivity": {"method": "Calculated by the harmonic theory of Allen and Feldman, in r²SCAN+rVV10 without spin, by our plane-wave PAW DFT code. That relaxed each cell's atoms again at its volume, to 0.003 eV/Å, and found its force constants by perturbation theory, at 300 eV and Γ. They were interpolated to 4×4×4 wavevectors, with the long-ranged forces of the Born charges. Those forces are left out in cells 2 and 5, where the filled and empty levels at that k-point, which may be a defect's, lie within 0.5 eV, and the levels there are smeared by 0.05 eV. A mode's diffusivity sums its couplings to the others by the heat flux, and we gave that sum's delta function a Gaussian's standard deviation of 0.58 to 0.6 meV, which is four spacings of the lower half of the modes. The modes have Bose–Einstein statistics, and the structure is frozen at every temperature. Anharmonicity, the long free paths of sound waves, any electrons' heat and a film's interfaces are left out.", "known_error": "It usually reads low, and it failed its check on changes. For about 35 chalcogenide glasses and films at room temperature, it gave a median of about 0.75 of the measured value, and 0.6 to 1.15 for eight in ten. Most bulk selenides read about 0.7, as did Ge₂Sb₂Te₅, the best-measured film, while one laboratory's films and two Te-rich glasses mostly read high. It followed the changes among bulk Ge–Ga–Se glasses, but among like tellurides it did worse than assuming none. Other temperatures are unchecked, and many such glasses soften or crystallise below 600 K.", "numerical_tests": "In tests on about ten chalcogenide cells, another k-point moved the value at 300 K by up to 4%, and the recommended 500 eV by about 1% at most. Leaving out the Born charges' forces lowered it by 2 to 6%. VASP's force constants, with our own sum, gave 7% more in one cell. Twice the atoms moved GeSe₂'s by −1 ± 3%.", "at_300_k_w_per_m_k": 0.243, "its_standard_error_over_the_cells": 0.002, "by_cell_at_300_k_w_per_m_k": {"1": 0.252, "2": 0.25, "3": 0.24, "4": 0.24, "5": 0.238, "6": 0.238}, "thermal_diffusivity_at_300_k_mm2_per_s": 0.163, "by_temperature_w_per_m_k": {"100 K": 0.201, "150 K": 0.223, "200 K": 0.234, "250 K": 0.24, "300 K": 0.243, "400 K": 0.247, "500 K": 0.248, "600 K": 0.249}}, "minimum_thermal_conductivity": {"method": "Cahill and Pohl's formula, for comparison, with the speeds of sound from Voigt's averages of VASP's r²SCAN+rVV10 elastic constants. For those a learned potential proposed how the ions follow a strain.", "known_error": "It reads high. For about 35 chalcogenides, the value at 300 K was a median 1.3 times the measured one, and 1.1 to 2.1 for eight in ten. Such cells' Young's moduli average about 14% under the measured ones, so the speeds are probably a little low.", "longitudinal_and_transverse_speeds_km_per_s": [3.96, 2.3], "at_300_k_w_per_m_k": 0.53, "at_high_temperature_w_per_m_k": 0.56}, "thermodynamics": {"method": "Our harmonic sums over the same r²SCAN+rVV10 modes of our DFT code, at constant volume.", "known_error": "They weren't checked against measurements. They leave out anharmonicity, expansion, the glass transition and the configurational entropy.", "heat_capacity_j_per_g_k": {"100 K": 0.228, "150 K": 0.293, "200 K": 0.334, "250 K": 0.359, "300 K": 0.375, "400 K": 0.393, "500 K": 0.403, "600 K": 0.408}, "vibrational_entropy_at_300_k_j_per_k_and_mole_of_atoms": 31.7, "zero_point_energy_mev_per_atom": 40.0}, "vibrations": {"method": "Our sums over the same harmonic r²SCAN+rVV10 modes and Allen–Feldman diffusivities of our DFT code, with the cells pooled. A participation ratio is 1 where all atoms share a mode's energy equally.", "known_error": "They weren't checked against measurements. In four cells of various glasses, VASP's wavenumbers agreed within about 5 cm⁻¹ (root mean square). So small a cell describes the lowest band poorly, and overstates a localised mode's participation ratio.", "columns": ["per cent of the modes", "their mean diffusivity in mm²/s", "per cent of the conductivity at 300 K", "their mean participation ratio at Γ", "per cent of the infrared intensity at Γ, by the Born charges of cells 1, 3, 4 and 6"], "by_wavenumber_per_cm": {"0 to 50": [5.8, 0.535, 21.4, 0.26, 0.6], "50 to 100": [21.0, 0.272, 38.9, 0.37, 4.2], "100 to 150": [17.4, 0.187, 21.8, 0.42, 5.4], "150 to 200": [9.5, 0.123, 7.6, 0.29, 8.2], "200 to 250": [9.9, 0.07, 4.3, 0.22, 11.9], "250 to 300": [8.0, 0.038, 1.8, 0.14, 9.3], "300 to 350": [4.7, 0.022, 0.6, 0.11, 8.9], "350 to 400": [9.0, 0.037, 1.8, 0.11, 25.2], "400 to 450": [8.6, 0.032, 1.4, 0.1, 18.0], "450 to 500": [4.7, 0.015, 0.3, 0.07, 6.9], "500 to 550": [1.4, 0.005, 0.0, 0.04, 1.2]}}, "dielectric_response": {"method": "Perturbation theory in r²SCAN+rVV10 by our DFT code, on one shifted k-point, with the ions' part from the harmonic modes at Γ. One soft mode can dominate that part in a cell, so these are medians over cells 1, 3, 4 and 6.", "known_error": "These weren't checked against measurements, and defect levels in a quenched cell's gap can inflate them. In 99 chalcogenide cells the electronic constant was a median 6% above that of a method in VASP, and the static one 9%. In cells 1, 3, 4 and 6, the program warned that the k-points may be too few for this response.", "electronic_dielectric_constant": 11.1, "static_dielectric_constant": 14.1, "mean_born_charges_e": {"Ge": 0.73, "Se": -1.64, "Si": 1.07}}, "run_times": ["r²SCAN+rVV10 relaxation, perturbation theory with a field and Allen–Feldman sums in our DFT code, 4 runs (100 atoms): 605 to 757 s each on 16 vCPUs (AMD EPYC).", "r²SCAN+rVV10 relaxation, perturbation theory and Allen–Feldman sums in our DFT code, 2 runs (100 atoms): 601 to 717 s each on 16 vCPUs (AMD EPYC)."]}